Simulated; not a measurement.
{"formula": "Ti5VN3", "space_group": "Cmmm", "property": "orbital make-up of the electronic states", "method": {"name": "r²SCAN, with Löwdin's projections of the states", "program": "our DFT code", "known_error": "In our tests on 61 crystals, our DFT code and VASP agreed within 0.05 eV on a centre and 1 point on a share nine times in ten, but another choice of orbitals often changes a share by 10 to 60% of itself, and typically moves a centre by 0.1 eV, or by 0.3 for an early metal's d and 0.7 for a metal's p."}, "notes": ["Our DFT code projects the states on free atoms' orbitals, made orthogonal by Löwdin's method, and our own script averages over energy, so counts and shares are approximate.", "A shell's centre is the mean energy of the middle 80% of its filled states, over all its element's atoms, and its marks are the means around their 10% and 90% points. Its count includes its share of the bonds, so a formally empty shell has one too.", "What a shell has below the lowest energy that is counted, as in the 2s bands of N, O and F, is left out, so its count can be short.", "Energies are from the Fermi level, and states are counted down to −12 eV. A shell may have gaps between its marks, so its centre is a mean and needn't be a level. Weight in a distant band can pull a mark far out, and the centre too.", "Densities of states are of both spins, and are converged to about 5%, except beside narrow peaks and in dips. Those at the Fermi level are averaged over about 0.1 eV, so beside a steep edge they take in its tail.", "The rest of the states lies in shells that aren't named, such as most elements' outer s, or in no orbital, as between the atoms. Most metals' empty p shells aren't projected on, so their neighbours' counts and shares take in part of that weight.", "The remaining notes are on the crystal's structure and ground state.", "r²SCAN can give a metal moments that are too large, or that the real one lacks, and can choose the wrong order."], "caution": "The crystal's structure or ground state is in some doubt; see the notes after the results.", "structure": {"cell": {"a": 6.966, "b": 20.568, "c": 3.01}, "sites": [["Ti", "4g", 0.2974, 0, 0], ["Ti", "4j", 0, 0.0677, 0.5], ["Ti", "4j", 0, 0.2668, 0.5], ["Ti", "8p", 0.2054, 0.1648, 0], ["V", "4j", 0, 0.4021, 0.5], ["N", "2a", 0, 0, 0], ["N", "2c", 0.5, 0, 0.5], ["N", "4i", 0, 0.3358, 0], ["N", "4j", 0, 0.167, 0.5]], "relaxed_in": "r²SCAN", "starting_structure": "a calculated one from the Alexandria database"}, "values": {"filled_shells": {"Ti 3d": {"electrons_per_atom": 2.8, "centre_eV": -2.17, "lower_mark_eV": -5.9, "upper_mark_eV": -0.4}, "V 3d": {"electrons_per_atom": 3.8, "centre_eV": -1.98, "lower_mark_eV": -5.8, "upper_mark_eV": -0.4}, "N 2p": {"electrons_per_atom": 4.1, "centre_eV": -5.53, "lower_mark_eV": -6.6, "upper_mark_eV": -4.4}}, "states_at_the_fermi_level_per_eV_per_atom": 0.42, "mean_states_per_eV_per_atom_in_ranges_from_the_fermi_level": {"−1.5 to 0 eV": 0.69, "−0.3 to 0 eV": 0.48, "0 to 0.3 eV": 0.42, "0 to 1.5 eV": 0.71}, "shares_at_the_fermi_level_percent": {"Ti 3d": 70, "V 3d": 20, "N 2p": 4, "the rest": 6}, "states_at_the_fermi_level_per_eV_per_atom_of_its_element": {"Ti 3d": 0.53, "V 3d": 0.74, "N 2p": 0.057}}, "ground_state": {"method": "r²SCAN", "program": "our DFT code", "energy_above_hull_meV_per_atom": 40, "magnetic_order": "antiferromagnetic"}, "notes_on_the_results": {"notes": ["Within 1.5 eV of the Fermi level the density of states, per eV and atom and averaged over about 0.1 eV, is highest (1.08) at −1.40 eV. It stays above half of that from −2.03 to −0.23 eV, which reaches beyond those 1.5 eV. Within 1.5 eV of the Fermi level it is lowest (0.40) at +0.10 eV.", "The remaining notes are on the crystal's structure and ground state.", "In its magnetic order, a distortion strains the crystal by up to 0.4% and shifts atoms by up to 0.04 Å, which is averaged out in the structure that is given."]}, "run_times": {"this_property": ["Our DFT code, r²SCAN single point with density of states (36 atoms, 144 k-points, 770-point k-mesh for the density of states, spin-polarised): 7.0 min on 16 vCPUs (Intel Xeon)."]}}